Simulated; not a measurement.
{"formula": "Ta6VFe5", "space_group": "Cmmm", "property": "electric field gradients and quadrupole couplings", "method": {"name": "r²SCAN", "program": "dft", "known_error": "In our tests on 74 crystals, none a known magnet or with a U, 83 quadrupole couplings lay typically 10% from the measured ones, but small ones can be far off, and in four salts with nearly degenerate d orbitals Fe's Mössbauer splittings were mostly 1.6 to 3 times too large."}, "notes": ["The gradients are for atoms at rest. Vzz is the tensor's principal value of largest size. A coupling is the size of eQVzz/h, for the isotope's tabulated quadrupole moment Q (Stone, IAEA, INDC(NDS)-0833, 2021). A site's number counts its element's sites in the structure's order.", "Spin–orbit coupling is left out, which can move the gradients at and beside Ta. In our tests it moved some heavy elements' by next to nothing, and Bi's in Bi₂Se₃ by over half.", "The gradients are those of the magnetic state, whose order, uneven filling of the orbitals or slight distortion can give a site a gradient or an asymmetry that the structure's symmetry forbids. Where it makes a site's atoms differ, the largest is given. An NQR line leaves out the hyperfine field of that order, which would split it.", "The remaining notes are on the crystal's structure and ground state.", "r²SCAN puts the magnetic metals Cr, Fe and Co too low in energy beside many of their compounds, so one that has been made can seem unstable, most of all where that element is among its competing phases.", "r²SCAN can give a metal moments that are too large, or that the real one lacks, and can choose the wrong order."], "caution": "Some of these results are doubtful; see the notes after them.", "structure": {"cell": {"a": 4.362, "b": 13.055, "c": 6.137}, "sites": [["Ta", "4k", 0, 0, 0.2528], ["Ta", "8n", 0, 0.3321, 0.2515], ["V", "2b", 0.5, 0, 0], ["Fe", "2c", 0.5, 0, 0.5], ["Fe", "4i", 0, 0.1662, 0], ["Fe", "4j", 0, 0.1681, 0.5]], "relaxed_in": "r²SCAN", "starting_structure": "a calculated one from the Alexandria database"}, "values": {"sites": {"Ta1": {"Vzz_1e21_V_per_m2": -1.16, "asymmetry": 0.52, "isotope": "181Ta", "quadrupole_coupling_size_MHz": 88.9, "highest_NQR_line_MHz": 18.5}, "Ta2": {"Vzz_1e21_V_per_m2": 0.73, "asymmetry": 0.27, "isotope": "181Ta", "quadrupole_coupling_size_MHz": 55.7, "highest_NQR_line_MHz": 11.8}, "V": {"Vzz_1e21_V_per_m2": -0.48, "asymmetry": 0.84, "Vzz_axis": "along b", "isotope": "51V", "quadrupole_coupling_size_MHz": 0.607, "highest_NQR_line_MHz": 0.12}, "Fe1": {"Vzz_1e21_V_per_m2": -1.7, "asymmetry": 0.02}, "Fe2": {"Vzz_1e21_V_per_m2": 0.82, "asymmetry": 0.21}, "Fe3": {"Vzz_1e21_V_per_m2": 0.08, "asymmetry": 0.15}}}, "ground_state": {"method": "r²SCAN", "program": "dft", "energy_above_hull_meV_per_atom": 74, "magnetic_order": "ferromagnetic", "kind_of_order_is_decided_in_this_method": false}, "notes_on_the_results": {"notes": ["At V, a coarser mesh of k-points changes the gradient by 6%.", "By Löwdin's projections, V's d orbitals hold 4.07 electrons, and dxy + dx²−y² − (dxz + dyz)/2 − dz² is −0.01, with z along the axis of Vzz. These counts move charge from anions to cations, so they compare only between sites with like neighbours, and to about 0.03 electron. A positive imbalance makes Vzz more positive, but uneven p orbitals, which aren't counted, often outweigh it.", "At Ta1, Ta2, Fe1, Fe2 and Fe3, a coarser mesh of k-points may change the gradient by up to a quarter, or by 0.04 × 10²¹ V/m² where it is small.", "Where the asymmetry is near 1, Vzz's sign and axis say little.", "The remaining notes are on the crystal's structure and ground state.", "The magnetic order is undecided, since the lowest states are too close to rank with confidence."]}, "run_times": {"this_property": ["r²SCAN single point with electric field gradients, 2 runs (12 atoms, spin-polarised): 98 s (480 k-points) and 3.5 min (1,050 k-points) on 16 vCPUs (Intel Xeon).", "r²SCAN single point (12 atoms, 480 k-points, spin-polarised): 45 s on 16 vCPUs (AMD EPYC).", "Together these used 93 vCPU-minutes."]}}